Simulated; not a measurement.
{"material": "amorphous SiO₂/largely crystalline HfO₂ with an oxide layer of La", "family": "dipole layers between amorphous silica and largely crystalline hafnia", "design": {"dopant": "La", "codopant": null, "share": 50}, "added_cations_1e14_per_cm2": {"La": 7.26}, "method": "Learned potentials made this structure. NEP89 quenched the two films, and PET-MAD relaxed them, and then, with every mass set to 25 u, melted the middle of the stack at 5000 K, held it at 3200 K for 4.5 ps, cooled it to 1400 K in 9 ps and then to 100 K, and relaxed it. r²SCAN at 500 eV (PAW, Γ point, dipole correction) then relaxed it for up to 12 steps, towards 0.12 eV/Å. Atoms tagged 0 stayed where the potentials put them, and those tagged 2 moved as one body. The undoped stacks' and crystalline oxides' values were calculated beforehand in the DFT code, with the same PAW files. A threshold shift is the vacuum step of a blank, which is the same stack with a layer of HfO₂, less this stack's.", "check_against_measurements": "This method missed its check: for six elements, differences between mean shifts were 0.32 V off, where 0.25 was allowed and predicting no change gives 0.44. That supports a large change's direction, and not its size. The other quantities are unchecked.", "limits": "There is no silicon channel, gate metal or fixed charge, and the layer was put at the interface by hand. The potentials have no explicit long-range electrostatics. PET-MAD's energies favour large dipoles more than r²SCAN's do, so it probably exaggerates differences between layers. The slab's free faces can set its gap. The melt's height is fixed by an assumed volume for each oxide, which the added thickness mostly repeats.", "note": "This is one small glass. Its step scatters from glass to glass by 0.6 to 1.2 V, depending on the layer, so only the mean of many is a prediction. A state's shares are as the DFT code divides it among the atoms, and another division would give other shares.", "zero_of_the_shifts": "The blank only adds HfO₂ to HfO₂, which should shift nothing, yet its vacuum step lies 0.26 ± 0.05 V from that of the stack with no layer, for an unknown cause. So the zero of these shifts is unsure by about that much, and those from the blank were mostly more negative than the measured ones.", "threshold_shift_of_all_cells_V": {"mean": -0.573, "standard_error": 0.06, "cells": 127, "mean_from_the_stack_with_no_layer": -0.309}, "r2SCAN": {"vacuum_step_hafnia_less_silica_eV": -1.977, "slab_gap_eV": 3.7, "highest_filled_state_shares": {"Si": 0.03, "O": 0.94, "Hf": 0.0, "La": 0.02}, "lowest_empty_state_shares": {"Si": 0.0, "O": 0.39, "Hf": 0.61, "La": 0.0}, "threshold_shift_V": 0.125, "largest_force_left_eV_per_angstrom": 0.276, "dopants": {"La": {"effective_coordination_number": 4.97, "oxygen_bond_angstrom": 2.412, "share_of_its_oxygens_on_Si": 0.63, "share_of_its_oxygens_on_Hf": 0.33}}, "Si_O_Si_bridges": 40, "oxygens_on_one_Si": 16, "O_O_bonds": 0}, "structure_from_the_learned_potentials": {"cell_angstrom": [10.5, 10.5, 29.0], "elements": "Si Si Si O O O O O Si O O O O O O O O O Si O Si O O O Si O O O O O Si O Si O O Si Si O Si Si Si O O O Si O O O Si O O Si O Si Si O O O O O O O O Si O O O Si Si O Si Si Hf O O Hf Hf O Hf O O O O O O Hf O Hf O Hf Hf O O Hf Hf O O O O Hf O O Hf O O O O Hf Hf Hf O Hf O O O O O Hf O O O O O Hf O Hf Hf O Hf O O O Hf O Hf O O O O O Hf O O O O La O O La La O La O La O O O O O O La La La O", "tags": "10100011001001011011010010101011010110001111011001101101000110010101100012212221222112122222121212221112112111221111212111212122111122222121112111111111111111111111", "positions_angstrom": [[5.576, 9.46, 10.615], [5.356, 6.507, 5.654], [5.538, 1.63, 9.012], [4.18, 5.397, 5.493], [1.628, 4.806, 5.422], [1.114, 8.47, 7.588], [4.974, 2.598, 10.23], [9.487, 2.126, 9.822], [8.049, 5.33, 5.866], [6.78, 2.412, 8.319], [10.445, 4.488, 14.407], [6.089, 2.103, 5.802], [2.906, 4.525, 7.718], [7.636, 6.806, 14.025], [0.042, 10.028, 5.79], [9.804, 3.806, 11.816], [8.32, 5.962, 18.185], [6.75, 5.894, 5.061], [2.924, 5.592, 8.992], [6.78, 8.97, 11.596], [1.043, 8.726, 5.996], [5.444, 8.138, 9.584], [2.514, 9.02, 5.437], [9.442, 9.755, 8.122], [0.561, 1.954, 9.218], [4.476, 9.098, 7.34], [6.457, 4.884, 11.08], [7.927, 3.803, 6.375], [1.171, 10.201, 12.662], [8.487, 1.21, 6.571], [9.798, 3.703, 10.19], [1.702, 1.207, 10.02], [0.017, 8.71, 8.746], [1.598, 5.081, 12.432], [3.513, 2.834, 5.781], [6.196, 7.019, 14.791], [0.501, 3.978, 12.95], [0.571, 7.324, 5.336], [4.574, 1.642, 6.154], [4.758, 7.742, 8.174], [4.768, 4.401, 13.946], [1.192, 2.545, 13.205], [6.016, 0.236, 9.662], [3.551, 4.123, 14.954], [0.358, 5.767, 5.775], [0.792, 3.592, 9.475], [0.583, 9.15, 10.18], [5.62, 6.753, 7.237], [9.351, 6.058, 8.301], [1.682, 6.062, 9.958], [8.972, 4.897, 9.406], [4.083, 9.208, 5.76], [4.043, 5.026, 10.004], [1.09, 6.296, 11.462], [9.804, 0.37, 6.994], [9.549, 7.434, 9.076], [4.896, 7.964, 5.035], [0.142, 5.61, 7.396], [4.504, 1.344, 7.758], [8.192, 0.787, 18.286], [1.469, 7.722, 12.195], [0.369, 1.413, 7.698], [4.37, 0.25, 5.336], [5.064, 4.141, 10.907], [9.456, 5.36, 5.04], [10.002, 6.312, 11.454], [3.315, 7.041, 8.341], [0.47, 9.03, 11.811], [6.618, 2.114, 14.845], [8.207, 6.273, 7.187], [3.06, 4.377, 6.094], [7.349, 2.369, 6.783], [6.407, 7.34, 18.353], [9.923, 5.124, 23.909], [6.426, 7.931, 23.964], [8.154, 9.929, 19.809], [1.176, 9.082, 23.533], [9.925, 10.374, 23.91], [8.173, 3.831, 23.538], [4.504, 0.871, 18.138], [1.175, 7.612, 22.142], [1.173, 5.088, 21.951], [2.923, 5.124, 23.904], [4.534, 6.227, 18.318], [9.872, 0.932, 20.309], [2.925, 1.248, 22.434], [9.608, 9.967, 15.109], [8.176, 9.081, 23.537], [6.421, 2.681, 23.965], [6.424, 1.245, 22.44], [1.174, 3.832, 23.532], [8.172, 2.36, 22.151], [9.777, 3.04, 16.783], [2.925, 6.498, 22.434], [8.392, 4.942, 19.878], [4.683, 10.337, 21.952], [5.617, 0.886, 14.481], [2.925, 7.934, 23.96], [4.68, 5.088, 21.953], [4.675, 3.832, 23.535], [1.275, 6.266, 18.3], [2.919, 6.277, 20.284], [1.111, 10.145, 19.765], [8.175, 7.611, 22.148], [6.462, 5.95, 20.12], [10.133, 6.868, 16.335], [8.174, 5.085, 21.954], [2.898, 7.608, 18.317], [9.977, 7.506, 18.368], [3.015, 2.307, 18.795], [4.677, 7.612, 22.146], [9.922, 1.246, 22.437], [2.918, 8.999, 19.858], [10.143, 3.742, 19.787], [7.786, 3.251, 19.053], [8.094, 1.713, 14.289], [8.174, 10.336, 21.955], [6.399, 1.974, 18.37], [6.424, 5.122, 23.911], [1.144, 1.25, 18.422], [2.902, 3.686, 20.295], [2.104, 10.476, 15.348], [1.173, 10.337, 21.95], [9.719, 2.178, 18.565], [9.928, 7.933, 23.96], [4.692, 10.013, 19.781], [4.678, 9.082, 23.535], [1.172, 2.361, 22.143], [1.312, 4.908, 19.794], [9.93, 8.935, 19.973], [6.34, 0.903, 20.206], [2.741, 7.527, 16.287], [6.426, 6.495, 22.438], [4.675, 2.362, 22.145], [9.924, 6.497, 22.436], [6.425, 10.372, 23.913], [2.926, 10.374, 23.903], [9.989, 6.266, 20.221], [2.922, 2.684, 23.958], [6.358, 8.799, 19.977], [4.536, 4.993, 19.878], [2.96, 0.964, 20.316], [9.925, 2.683, 23.962], [1.081, 8.842, 18.096], [6.173, 3.612, 14.316], [10.494, 1.537, 15.017], [6.51, 6.65, 16.365], [6.614, 2.31, 16.464], [8.611, 5.214, 15.823], [7.681, 9.81, 13.68], [1.975, 3.829, 17.968], [2.853, 1.149, 11.904], [8.136, 8.5, 18.219], [1.888, 5.186, 16.053], [5.135, 6.002, 14.066], [4.266, 9.93, 11.408], [4.388, 3.892, 12.413], [4.781, 8.735, 17.993], [5.765, 8.571, 14.716], [9.484, 8.81, 12.409], [7.85, 6.726, 11.524], [0.845, 8.608, 14.915], [4.211, 9.96, 15.864], [4.923, 3.348, 18.786]]}, "structure_after_r2SCAN": {"cell_angstrom": [10.5, 10.5, 29.0], "elements": "Si Si Si O O O O O Si O O O O O O O O O Si O Si O O O Si O O O O O Si O Si O O Si Si O Si Si Si O O O Si O O O Si O O Si O Si Si O O O O O O O O Si O O O Si Si O Si Si Hf O O Hf Hf O Hf O O O O O O Hf O Hf O Hf Hf O O Hf Hf O O O O Hf O O Hf O O O O Hf Hf Hf O Hf O O O O O Hf O O O O O Hf O Hf Hf O Hf O O O Hf O Hf O O O O O Hf O O O O La O O La La O La O La O O O O O O La La La O", "tags": "10100011001001011011010010101011010110001111011001101101000110010101100012212221222112122222121212221112112111221111212111212122111122222121112111111111111111111111", "positions_angstrom": [[5.595, 9.408, 10.56], [5.356, 6.507, 5.654], [5.556, 1.587, 8.979], [4.18, 5.397, 5.493], [1.628, 4.806, 5.422], [1.114, 8.47, 7.588], [4.953, 2.54, 10.17], [9.512, 2.087, 9.8], [8.049, 5.33, 5.866], [6.78, 2.412, 8.319], [10.494, 4.256, 14.261], [6.089, 2.103, 5.802], [2.906, 4.525, 7.718], [7.566, 6.633, 13.716], [0.042, 10.028, 5.79], [9.845, 3.768, 11.736], [8.305, 5.609, 17.785], [6.75, 5.894, 5.061], [2.918, 5.59, 8.98], [6.813, 8.92, 11.511], [1.043, 8.726, 5.996], [5.505, 8.078, 9.555], [2.514, 9.02, 5.437], [9.442, 9.755, 8.122], [0.599, 1.945, 9.203], [4.476, 9.098, 7.34], [6.465, 4.797, 10.974], [7.927, 3.803, 6.375], [1.128, 10.261, 12.612], [8.487, 1.21, 6.571], [9.794, 3.672, 10.117], [1.763, 1.241, 9.998], [0.017, 8.71, 8.746], [1.637, 5.123, 12.426], [3.513, 2.834, 5.781], [6.149, 6.86, 14.511], [0.589, 3.918, 12.784], [0.571, 7.324, 5.336], [4.574, 1.642, 6.154], [4.758, 7.742, 8.174], [4.818, 4.243, 13.81], [1.375, 2.537, 12.969], [6.035, 0.191, 9.62], [3.689, 3.814, 14.854], [0.358, 5.767, 5.775], [0.778, 3.597, 9.401], [0.64, 9.177, 10.135], [5.62, 6.753, 7.237], [9.351, 6.058, 8.301], [1.668, 6.065, 9.934], [8.951, 4.887, 9.382], [4.083, 9.208, 5.76], [4.023, 5.002, 9.995], [1.094, 6.318, 11.435], [9.804, 0.37, 6.994], [9.548, 7.43, 9.092], [4.896, 7.964, 5.035], [0.142, 5.61, 7.396], [4.504, 1.344, 7.758], [8.101, 0.428, 17.897], [1.48, 7.748, 12.157], [0.369, 1.413, 7.698], [4.37, 0.25, 5.336], [5.064, 4.079, 10.822], [9.456, 5.36, 5.04], [10.013, 6.268, 11.462], [3.315, 7.041, 8.341], [0.5, 9.065, 11.753], [6.559, 1.918, 14.421], [8.207, 6.273, 7.187], [3.06, 4.377, 6.094], [7.349, 2.369, 6.783], [6.324, 7.018, 18.003], [9.858, 4.707, 23.496], [6.361, 7.514, 23.551], [8.099, 9.561, 19.406], [1.111, 8.665, 23.12], [9.86, 9.957, 23.497], [8.108, 3.414, 23.124], [4.427, 0.518, 17.795], [1.11, 7.195, 21.729], [1.108, 4.671, 21.538], [2.858, 4.707, 23.491], [4.459, 5.872, 17.919], [9.789, 0.543, 19.907], [2.86, 0.831, 22.021], [9.676, 9.837, 14.994], [8.112, 8.664, 23.124], [6.356, 2.264, 23.552], [6.359, 0.828, 22.026], [1.109, 3.415, 23.119], [8.107, 1.943, 21.738], [9.649, 2.705, 16.416], [2.86, 6.081, 22.021], [8.332, 4.573, 19.46], [4.618, 9.92, 21.539], [5.486, 0.863, 13.805], [2.86, 7.517, 23.547], [4.615, 4.671, 21.54], [4.61, 3.415, 23.122], [1.214, 5.936, 17.922], [2.853, 5.893, 19.885], [1.041, 9.788, 19.34], [8.11, 7.194, 21.735], [6.393, 5.58, 19.721], [10.062, 6.646, 15.962], [8.109, 4.668, 21.541], [2.857, 7.274, 17.924], [9.909, 7.148, 17.975], [2.932, 1.954, 18.408], [4.612, 7.195, 21.733], [9.857, 0.829, 22.024], [2.838, 8.638, 19.47], [10.059, 3.371, 19.379], [7.692, 2.915, 18.606], [8.065, 1.521, 13.979], [8.109, 9.919, 21.542], [6.321, 1.606, 18.0], [6.359, 4.705, 23.498], [1.057, 0.917, 18.043], [2.827, 3.312, 19.9], [2.227, 10.389, 15.171], [1.108, 9.92, 21.537], [9.631, 1.82, 18.153], [9.863, 7.516, 23.547], [4.617, 9.639, 19.397], [4.613, 8.665, 23.122], [1.107, 1.944, 21.73], [1.238, 4.537, 19.379], [9.88, 8.562, 19.566], [6.27, 0.538, 19.816], [2.693, 7.17, 15.921], [6.361, 6.078, 22.025], [4.61, 1.945, 21.732], [9.859, 6.08, 22.023], [6.36, 9.955, 23.5], [2.861, 9.957, 23.49], [9.929, 5.88, 19.835], [2.858, 2.267, 23.545], [6.298, 8.437, 19.628], [4.468, 4.624, 19.461], [2.882, 0.591, 19.915], [9.86, 2.266, 23.549], [1.022, 8.521, 17.662], [6.29, 3.542, 14.164], [10.577, 1.353, 14.642], [6.466, 6.38, 16.042], [6.358, 1.714, 16.044], [8.54, 4.956, 15.433], [7.77, 9.639, 13.56], [1.889, 3.482, 17.584], [3.026, 1.13, 11.835], [8.059, 8.151, 17.845], [1.894, 4.911, 15.698], [5.038, 5.866, 13.835], [4.255, 9.799, 11.317], [4.403, 3.732, 12.308], [4.732, 8.397, 17.639], [5.786, 8.427, 14.5], [9.495, 8.779, 12.255], [7.833, 6.682, 11.264], [0.909, 8.442, 14.839], [4.342, 9.996, 15.515], [4.848, 2.988, 18.381]]}, "run_times": ["melt and quench of 2 cells with the learned potential PET-MAD, 64 runs (164 atoms): 2,375 to 5,383 s each on 4 vCPUs (AMD EPYC, Intel Xeon).", "r²SCAN relaxation, 128 runs (164 atoms): 133 to 978 s each on 16 vCPUs (AMD EPYC, Intel Xeon).", "HSE06 single point, 4 runs (164 atoms): 462 to 799 s each on 16 vCPUs (AMD EPYC, Intel Xeon)."]}